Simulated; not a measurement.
{"material": "amorphous AlLaO₃ on 4H-SiC", "family": "amorphous insulators on GaN and silicon carbide", "design": {"channel": "4H-SiC", "host": "La", "guest": "Al", "share": 0.5, "nitrogen": 0}, "what": "one periodic stack of amorphous AlLaO₃ and 4H-SiC(0001), with two interfaces", "formula": "Al20La20C120H24O72Si120", "method": "Quenched from the melt with the learned potential PET-MAD, and partly relaxed in r²SCAN with the channel's inner planes held. The barriers use this stack's line-up, HSE06 edges for the channel, and dielectric-dependent PBE0 edges for the vibrating glass. The channel is two mirrored halves, whose backs are capped with hydrogen and face each other across a gap.", "check_against_measurements": {"summary": "Barriers for holes were compared with 18 photoemission values from three groups, mostly of simple oxides on GaN. A change of insulator within one group's values was 0.63 eV off, against 1.03 eV for predicting no change, but among the metal oxides alone it was hardly better than predicting no change. Barriers for electrons failed the same check (1.6 eV off, no better than no change), and oxynitrides, the interface's own dipole and the other properties are unchecked.", "properties": {"barrier for holes": {"bar": "missed, with an error in a change of 0.63 eV, where 0.5 was allowed and predicting no change gives 1.03", "least_change_taken_as_resolved": "0.65 eV"}}, "failed": {"barrier for electrons": "an error in a change of 1.63 eV, against a bar of 0.50 and 1.60 for predicting no change"}}, "caveats": ["The hybrid's gaps of these glasses can miss those of real films by about 2 eV either way. Silica's is 9.9 eV against a measured 8.9 (Afanas'ev and Stesmans, 2000), and MgO's barriers on GaN are 2.3 eV for holes and 0.1 for electrons, against a measured 1.2 and 2.8 (Supardan and colleagues, 2019)."], "caution": "Some of these results are doubtful; see the notes after them.", "against_photoemission": "This very pair wasn't compared. In the check's Al₂O₃ on 4H-SiC, the insulator's conduction edge over the channel's valence edge is 0.82 eV below one group's measured value, and the barrier for holes is 0.71 eV above one group's measured value. In the check's Al₂Hf₂O₇ on 4H-SiC, the insulator's conduction edge over the channel's valence edge is 0.24 eV below one group's measured value, and the barrier for holes is 1.01 eV above one group's measured value. This design may miss by another amount.", "quench_ps": 13.8, "barriers_ev": {"electrons": 0.901, "holes": 2.109}, "r2scan_gap_at_one_k_point_ev": 2.83, "largest_force_left_ev_angstrom": 0.152, "structure_from_learned_potential": {"lattice_angstrom": [[9.228, 5.328, 0.0], [-9.228, 5.328, 0.0], [0.0, 0.0, 45.93]], "sites_fractional": [["Si", 0.0006, 0.5011, 0.5975], ["Si", 0.1663, 0.8364, 0.5979], ["Si", 0.0002, 0.0087, 0.5963], ["Si", 0.1706, 0.3402, 0.5946], ["Si", 0.3369, 0.6702, 0.5974], ["Si", 0.3344, 0.1668, 0.5947], ["Si", 0.5004, 0.5007, 0.5971], ["Si", 0.6681, 0.8328, 0.5985], ["Si", 0.4944, 0.9996, 0.5963], ["Si", 0.6657, 0.3337, 0.5952], ["Si", 0.832, 0.6651, 0.5995], ["Si", 0.8313, 0.1676, 0.595], ["C", 0.1672, 0.6692, 0.5841], ["C", 0.3302, 0.9994, 0.5821], ["C", 0.1688, 0.17, 0.5826], ["C", 0.3374, 0.5045, 0.5827], ["C", 0.503, 0.8365, 0.5837], ["C", 0.4994, 0.3347, 0.5822], ["C", 0.6675, 0.6665, 0.5843], ["C", 0.8316, 0.0003, 0.5827], ["C", 0.6638, 0.166, 0.5829], ["C", 0.834, 0.5016, 0.5837], ["C", 0.9977, 0.8358, 0.5852], ["C", 0.9996, 0.3352, 0.5823], ["Si", 0.1668, 0.6672, 0.5425], ["Si", 0.3325, 0.9993, 0.5414], ["Si", 0.1668, 0.1669, 0.5414], ["Si", 0.3345, 0.5012, 0.5417], ["Si", 0.5007, 0.8338, 0.5423], ["Si", 0.4998, 0.3339, 0.5413], ["Si", 0.6669, 0.6667, 0.5425], ["Si", 0.8326, 0.9994, 0.5417], ["Si", 0.6661, 0.1663, 0.5416], ["Si", 0.8337, 0.5008, 0.5422], ["Si", 0.9991, 0.8334, 0.5427], ["Si", 0.9998, 0.334, 0.5415], ["C", 0.1667, 0.5, 0.5282], ["C", 0.3333, 0.8333, 0.5282], ["C", 0.1667, 1.0, 0.5282], ["C", 0.3333, 0.3333, 0.5282], ["C", 0.5, 0.6667, 0.5282], ["C", 0.5, 0.1667, 0.5282], ["C", 0.6667, 0.5, 0.5282], ["C", 0.8333, 0.8333, 0.5282], ["C", 0.6667, 1.0, 0.5282], ["C", 0.8333, 0.3333, 0.5282], ["C", 0.0, 0.6667, 0.5282], ["C", 0.0, 0.1667, 0.5282], ["Si", 0.1667, 0.5, 0.487], ["Si", 0.3333, 0.8333, 0.487], ["Si", 0.1667, 1.0, 0.487], ["Si", 0.3333, 0.3333, 0.487], ["Si", 0.5, 0.6667, 0.487], ["Si", 0.5, 0.1667, 0.487], ["Si", 0.6667, 0.5, 0.487], ["Si", 0.8333, 0.8333, 0.487], ["Si", 0.6667, 1.0, 0.487], ["Si", 0.8333, 0.3333, 0.487], ["Si", 0.0, 0.6667, 0.487], ["Si", 0.0, 0.1667, 0.487], ["C", 0.1667, 0.6667, 0.4733], ["C", 0.3333, 0.0, 0.4733], ["C", 0.1667, 0.1667, 0.4733], ["C", 0.3333, 0.5, 0.4733], ["C", 0.5, 0.8333, 0.4733], ["C", 0.5, 0.3333, 0.4733], ["C", 0.6667, 0.6667, 0.4733], ["C", 0.8333, 0.0, 0.4733], ["C", 0.6667, 0.1667, 0.4733], ["C", 0.8333, 0.5, 0.4733], ["C", 0.0, 0.8333, 0.4733], ["C", 0.0, 0.3333, 0.4733], ["Si", 0.1667, 0.6667, 0.4322], ["Si", 0.3333, 0.0, 0.4322], ["Si", 0.1667, 0.1667, 0.4322], ["Si", 0.3333, 0.5, 0.4322], ["Si", 0.5, 0.8333, 0.4322], ["Si", 0.5, 0.3333, 0.4322], ["Si", 0.6667, 0.6667, 0.4322], ["Si", 0.8333, 0.0, 0.4322], ["Si", 0.6667, 0.1667, 0.4322], ["Si", 0.8333, 0.5, 0.4322], ["Si", 0.0, 0.8333, 0.4322], ["Si", 0.0, 0.3333, 0.4322], ["C", 1.0, 0.5, 0.4186], ["C", 0.1667, 0.8333, 0.4186], ["C", 0.0, 0.0, 0.4186], ["C", 0.1667, 0.3333, 0.4186], ["C", 0.3333, 0.6667, 0.4186], ["C", 0.3333, 0.1667, 0.4186], ["C", 0.5, 0.5, 0.4186], ["C", 0.6667, 0.8333, 0.4186], ["C", 0.5, 1.0, 0.4186], ["C", 0.6667, 0.3333, 0.4186], ["C", 0.8333, 0.6667, 0.4186], ["C", 0.8333, 0.1667, 0.4186], ["Si", 1.0, 0.5, 0.3774], ["Si", 0.1667, 0.8333, 0.3774], ["Si", 0.0, 0.0, 0.3774], ["Si", 0.1667, 0.3333, 0.3774], ["Si", 0.3333, 0.6667, 0.3774], ["Si", 0.3333, 0.1667, 0.3774], ["Si", 0.5, 0.5, 0.3774], ["Si", 0.6667, 0.8333, 0.3774], ["Si", 0.5, 1.0, 0.3774], ["Si", 0.6667, 0.3333, 0.3774], ["Si", 0.8333, 0.6667, 0.3774], ["Si", 0.8333, 0.1667, 0.3774], ["C", 0.1667, 0.6667, 0.3636], ["C", 0.3333, 0.0, 0.3636], ["C", 0.1667, 0.1667, 0.3636], ["C", 0.3333, 0.5, 0.3636], ["C", 0.5, 0.8333, 0.3636], ["C", 0.5, 0.3333, 0.3636], ["C", 0.6667, 0.6667, 0.3636], ["C", 0.8333, 0.0, 0.3636], ["C", 0.6667, 0.1667, 0.3636], ["C", 0.8333, 0.5, 0.3636], ["C", 0.0, 0.8333, 0.3636], ["C", 0.0, 0.3333, 0.3636], ["H", 0.1667, 0.6667, 0.3403], ["H", 0.3333, 0.0, 0.3403], ["H", 0.1667, 0.1667, 0.3403], ["H", 0.3333, 0.5, 0.3403], ["H", 0.5, 0.8333, 0.3403], ["H", 0.5, 0.3333, 0.3403], ["H", 0.6667, 0.6667, 0.3403], ["H", 0.8333, 0.0, 0.3403], ["H", 0.6667, 0.1667, 0.3403], ["H", 0.8333, 0.5, 0.3403], ["H", 0.0, 0.8333, 0.3403], ["H", 0.0, 0.3333, 0.3403], ["Si", 0.0015, 0.5021, 0.9997], ["Si", 0.1639, 0.8321, 0.9995], ["Si", 0.9994, 0.999, 0.0009], ["Si", 0.1623, 0.3302, 0.0006], ["Si", 0.3333, 0.6699, 0.0006], ["Si", 0.3332, 0.1722, 0.9994], ["Si", 0.504, 0.5039, 0.9991], ["Si", 0.6632, 0.835, 0.0009], ["Si", 0.4979, 0.0038, 0.0005], ["Si", 0.6668, 0.3339, 0.9987], ["Si", 0.8318, 0.6697, 0.0006], ["Si", 0.8305, 0.1669, 0.0008], ["C", 0.1668, 0.668, 0.0137], ["C", 0.33, 0.0016, 0.0128], ["C", 0.1649, 0.1666, 0.0142], ["C", 0.3324, 0.4998, 0.0121], ["C", 0.4988, 0.8361, 0.0142], ["C", 0.5016, 0.3367, 0.0131], ["C", 0.6659, 0.6697, 0.0141], ["C", 0.832, 0.9999, 0.0136], ["C", 0.6654, 0.1678, 0.0138], ["C", 0.8338, 0.5021, 0.0127], ["C", 0.0001, 0.8339, 0.0138], ["C", 0.9981, 0.3344, 0.0138], ["Si", 0.1666, 0.667, 0.0549], ["Si", 0.3326, 0.0003, 0.0545], ["Si", 0.1665, 0.1666, 0.0551], ["Si", 0.3332, 0.4997, 0.0544], ["Si", 0.4999, 0.8339, 0.0552], ["Si", 0.5005, 0.3341, 0.0544], ["Si", 0.6664, 0.6669, 0.0551], ["Si", 0.833, 0.9998, 0.0551], ["Si", 0.6664, 0.167, 0.0549], ["Si", 0.8332, 0.5001, 0.0544], ["Si", 0.0003, 0.8335, 0.0551], ["Si", 0.9996, 0.3337, 0.055], ["C", 0.1667, 0.5, 0.0684], ["C", 0.3333, 0.8333, 0.0684], ["C", 0.1667, 1.0, 0.0684], ["C", 0.3333, 0.3333, 0.0684], ["C", 0.5, 0.6667, 0.0684], ["C", 0.5, 0.1667, 0.0684], ["C", 0.6667, 0.5, 0.0684], ["C", 0.8333, 0.8333, 0.0684], ["C", 0.6667, 1.0, 0.0684], ["C", 0.8333, 0.3333, 0.0684], ["C", 0.0, 0.6667, 0.0684], ["C", 0.0, 0.1667, 0.0684], ["Si", 0.1667, 0.5, 0.1096], ["Si", 0.3333, 0.8333, 0.1096], ["Si", 0.1667, 1.0, 0.1096], ["Si", 0.3333, 0.3333, 0.1096], ["Si", 0.5, 0.6667, 0.1096], ["Si", 0.5, 0.1667, 0.1096], ["Si", 0.6667, 0.5, 0.1096], ["Si", 0.8333, 0.8333, 0.1096], ["Si", 0.6667, 1.0, 0.1096], ["Si", 0.8333, 0.3333, 0.1096], ["Si", 0.0, 0.6667, 0.1096], ["Si", 0.0, 0.1667, 0.1096], ["C", 0.1667, 0.6667, 0.1234], ["C", 0.3333, 0.0, 0.1234], ["C", 0.1667, 0.1667, 0.1234], ["C", 0.3333, 0.5, 0.1234], ["C", 0.5, 0.8333, 0.1234], ["C", 0.5, 0.3333, 0.1234], ["C", 0.6667, 0.6667, 0.1234], ["C", 0.8333, 0.0, 0.1234], ["C", 0.6667, 0.1667, 0.1234], ["C", 0.8333, 0.5, 0.1234], ["C", 0.0, 0.8333, 0.1234], ["C", 0.0, 0.3333, 0.1234], ["Si", 0.1667, 0.6667, 0.1645], ["Si", 0.3333, 0.0, 0.1645], ["Si", 0.1667, 0.1667, 0.1645], ["Si", 0.3333, 0.5, 0.1645], ["Si", 0.5, 0.8333, 0.1645], ["Si", 0.5, 0.3333, 0.1645], ["Si", 0.6667, 0.6667, 0.1645], ["Si", 0.8333, 0.0, 0.1645], ["Si", 0.6667, 0.1667, 0.1645], ["Si", 0.8333, 0.5, 0.1645], ["Si", 0.0, 0.8333, 0.1645], ["Si", 0.0, 0.3333, 0.1645], ["C", 1.0, 0.5, 0.178], ["C", 0.1667, 0.8333, 0.178], ["C", 0.0, 0.0, 0.178], ["C", 0.1667, 0.3333, 0.178], ["C", 0.3333, 0.6667, 0.178], ["C", 0.3333, 0.1667, 0.178], ["C", 0.5, 0.5, 0.178], ["C", 0.6667, 0.8333, 0.178], ["C", 0.5, 1.0, 0.178], ["C", 0.6667, 0.3333, 0.178], ["C", 0.8333, 0.6667, 0.178], ["C", 0.8333, 0.1667, 0.178], ["Si", 1.0, 0.5, 0.2193], ["Si", 0.1667, 0.8333, 0.2193], ["Si", 0.0, 0.0, 0.2193], ["Si", 0.1667, 0.3333, 0.2193], ["Si", 0.3333, 0.6667, 0.2193], ["Si", 0.3333, 0.1667, 0.2193], ["Si", 0.5, 0.5, 0.2193], ["Si", 0.6667, 0.8333, 0.2193], ["Si", 0.5, 1.0, 0.2193], ["Si", 0.6667, 0.3333, 0.2193], ["Si", 0.8333, 0.6667, 0.2193], ["Si", 0.8333, 0.1667, 0.2193], ["C", 0.1667, 0.6667, 0.233], ["C", 0.3333, 0.0, 0.233], ["C", 0.1667, 0.1667, 0.233], ["C", 0.3333, 0.5, 0.233], ["C", 0.5, 0.8333, 0.233], ["C", 0.5, 0.3333, 0.233], ["C", 0.6667, 0.6667, 0.233], ["C", 0.8333, 0.0, 0.233], ["C", 0.6667, 0.1667, 0.233], ["C", 0.8333, 0.5, 0.233], ["C", 0.0, 0.8333, 0.233], ["C", 0.0, 0.3333, 0.233], ["H", 0.1667, 0.6667, 0.2563], ["H", 0.3333, 0.0, 0.2563], ["H", 0.1667, 0.1667, 0.2563], ["H", 0.3333, 0.5, 0.2563], ["H", 0.5, 0.8333, 0.2563], ["H", 0.5, 0.3333, 0.2563], ["H", 0.6667, 0.6667, 0.2563], ["H", 0.8333, 0.0, 0.2563], ["H", 0.6667, 0.1667, 0.2563], ["H", 0.8333, 0.5, 0.2563], ["H", 0.0, 0.8333, 0.2563], ["H", 0.0, 0.3333, 0.2563], ["O", 0.3107, 0.9423, 0.7941], ["O", 0.2542, 0.6377, 0.7849], ["Al", 0.2594, 0.7963, 0.7714], ["La", 0.8313, 0.8745, 0.7453], ["Al", 0.4958, 0.3254, 0.6472], ["O", 0.509, 0.5154, 0.8389], ["O", 0.6796, 0.3782, 0.836], ["La", 0.0572, 0.8845, 0.8723], ["La", 0.7689, 0.8345, 0.8214], ["O", 0.329, 0.4418, 0.6838], ["O", 0.9981, 0.4979, 0.6332], ["O", 0.3347, 0.1866, 0.9645], ["Al", 0.6763, 0.6904, 0.9443], ["Al", 0.1216, 0.6585, 0.9396], ["O", 0.7085, 0.2122, 0.6909], ["La", 0.3571, 0.7189, 0.8729], ["O", 0.9505, 0.0583, 0.8617], ["La", 0.3119, 0.4541, 0.9263], ["O", 0.8404, 0.6597, 0.7092], ["Al", 0.9925, 0.8284, 0.9387], ["O", 0.5237, 0.5288, 0.9636], ["O", 0.3916, 0.868, 0.7442], ["O", 0.8322, 0.8137, 0.9206], ["O", 0.0031, 0.0428, 0.6322], ["O", 0.5298, 0.0806, 0.8329], ["La", 0.2681, 0.3016, 0.8454], ["O", 0.8145, 0.944, 0.6959], ["O", 0.1423, 0.9707, 0.9165], ["O", 0.8214, 0.7306, 0.8582], ["O", 0.4559, 0.7629, 0.6914], ["O", 0.2187, 0.6138, 0.9146], ["Al", 0.7049, 0.2259, 0.8421], ["O", 0.1903, 0.4669, 0.7349], ["O", 0.1414, 0.383, 0.871], ["O", 0.0676, 0.9017, 0.7255], ["O", 0.3745, 0.324, 0.895], ["Al", 0.4895, 0.8452, 0.9484], ["O", 0.5019, 0.8864, 0.9117], ["O", 0.1684, 0.2027, 0.7278], ["Al", 0.3611, 0.8438, 0.7068], ["O", 0.6495, 0.2319, 0.744], ["O", 0.9449, 0.4937, 0.7164], ["O", 0.9493, 0.3881, 0.7721], ["O", 0.3524, 0.168, 0.6314], ["O", 0.4194, 0.3242, 0.7962], ["O", 0.2017, 0.0382, 0.676], ["Al", 0.1115, 0.5305, 0.7596], ["O", 0.1655, 0.3429, 0.6299], ["La", 0.8211, 0.4491, 0.6692], ["La", 0.7697, 0.4696, 0.754], ["O", 0.8339, 0.6588, 0.6356], ["O", 0.8281, 0.691, 0.9652], ["La", 0.4407, 0.5725, 0.778], ["O", 0.3405, 0.6878, 0.9646], ["O", 0.0133, 0.286, 0.678], ["O", 0.6769, 0.8306, 0.6342], ["O", 0.6874, 0.5758, 0.7886], ["O", 0.8412, 0.1639, 0.9651], ["O", 0.3764, 0.1368, 0.7303], ["O", 0.1437, 0.308, 0.9646], ["Al", 0.974, 0.225, 0.8761], ["O", 0.9606, 0.1858, 0.9145], ["O", 0.0813, 0.6861, 0.756], ["La", 0.6445, 0.99, 0.6655], ["O", 0.6501, 0.3293, 0.6309], ["O", 0.1122, 0.2605, 0.7998], ["La", 0.9093, 0.2487, 0.7214], ["Al", 0.2894, 0.389, 0.7201], ["La", 0.5954, 0.0371, 0.7797], ["Al", 0.9884, 0.1511, 0.9497], ["La", 0.2059, 0.1112, 0.7798], ["O", 0.555, 0.6424, 0.9128], ["O", 0.1426, 0.812, 0.9634], ["Al", 0.5365, 0.1873, 0.7089], ["O", 0.9893, 0.6726, 0.9186], ["O", 0.9958, 0.9992, 0.9645], ["Al", 0.2115, 0.0729, 0.713], ["O", 0.8371, 0.1686, 0.631], ["O", 0.494, 0.9961, 0.9648], ["La", 0.5561, 0.6154, 0.6828], ["O", 0.961, 0.9241, 0.7862], ["O", 0.3461, 0.6687, 0.6323], ["O", 0.6314, 0.3166, 0.9043], ["O", 0.8439, 0.0983, 0.7628], ["La", 0.7299, 0.9232, 0.8932], ["O", 0.2346, 0.0714, 0.8366], ["O", 0.5016, 0.4824, 0.6333], ["La", 0.6424, 0.5138, 0.8812], ["Al", 0.0307, 0.7112, 0.7196], ["La", 0.4031, 0.1382, 0.9229], ["Al", 0.5833, 0.4376, 0.8147], ["La", 0.9562, 0.8655, 0.6677], ["O", 0.6722, 0.3252, 0.9637], ["Al", 0.3206, 0.0025, 0.6532], ["O", 0.591, 0.8302, 0.8537], ["O", 0.4329, 0.0105, 0.6865], ["O", 0.7936, 0.1863, 0.8136], ["La", 0.1938, 0.5459, 0.6682], ["O", 0.1742, 0.8572, 0.6336], ["O", 0.549, 0.3386, 0.6839], ["Al", 0.3423, 0.9908, 0.8317], ["O", 0.474, 0.0012, 0.6318], ["O", 0.1771, 0.744, 0.6964], ["O", 0.809, 0.2291, 0.8731], ["O", 0.0156, 0.5081, 0.9638], ["Al", 0.9418, 0.2351, 0.7907], ["O", 0.6179, 0.8161, 0.779], ["O", 0.4728, 0.505, 0.7332], ["Al", 0.0079, 0.2055, 0.6454], ["O", 0.6426, 0.827, 0.9637], ["O", 0.2581, 0.846, 0.8564], ["La", 0.8256, 0.3435, 0.9269]]}, "structure_after_r2scan": {"lattice_angstrom": [[9.228, 5.328, 0.0], [-9.228, 5.328, 0.0], [0.0, 0.0, 45.93]], "sites_fractional": [["Si", 0.0033, 0.4999, 0.5972], ["Si", 0.1674, 0.8345, 0.5976], ["Si", 0.0002, 0.0054, 0.5964], ["Si", 0.171, 0.3374, 0.5946], ["Si", 0.3374, 0.669, 0.5972], ["Si", 0.3357, 0.1651, 0.5951], ["Si", 0.5016, 0.4987, 0.5976], ["Si", 0.6692, 0.8304, 0.5976], ["Si", 0.496, 0.9981, 0.5961], ["Si", 0.6663, 0.3322, 0.5948], ["Si", 0.8329, 0.6628, 0.5995], ["Si", 0.8318, 0.1661, 0.595], ["C", 0.1682, 0.6682, 0.5837], ["C", 0.3315, 0.9983, 0.582], ["C", 0.1695, 0.1676, 0.5828], ["C", 0.3379, 0.5025, 0.583], ["C", 0.5036, 0.8348, 0.5834], ["C", 0.4999, 0.3332, 0.5822], ["C", 0.668, 0.6638, 0.5841], ["C", 0.8329, 0.9994, 0.5825], ["C", 0.6649, 0.1649, 0.5827], ["C", 0.8354, 0.4998, 0.5837], ["C", 0.9985, 0.8339, 0.5851], ["C", 0.0006, 0.3333, 0.5822], ["Si", 0.1669, 0.667, 0.5424], ["Si", 0.3327, 0.9992, 0.5415], ["Si", 0.1671, 0.1664, 0.5416], ["Si", 0.3347, 0.5008, 0.5419], ["Si", 0.5008, 0.8336, 0.5422], ["Si", 0.4997, 0.3337, 0.5415], ["Si", 0.6668, 0.6658, 0.5426], ["Si", 0.8329, 0.9994, 0.5417], ["Si", 0.6662, 0.1659, 0.5416], ["Si", 0.834, 0.5005, 0.5422], ["Si", 0.9991, 0.8331, 0.5427], ["Si", 0.9999, 0.3336, 0.5415], ["C", 0.1667, 0.5, 0.5282], ["C", 0.3333, 0.8333, 0.5282], ["C", 0.1667, 1.0, 0.5282], ["C", 0.3333, 0.3333, 0.5282], ["C", 0.5, 0.6667, 0.5282], ["C", 0.5, 0.1667, 0.5282], ["C", 0.6667, 0.5, 0.5282], ["C", 0.8333, 0.8333, 0.5282], ["C", 0.6667, 1.0, 0.5282], ["C", 0.8333, 0.3333, 0.5282], ["C", 0.0, 0.6667, 0.5282], ["C", 0.0, 0.1667, 0.5282], ["Si", 0.1667, 0.5, 0.487], ["Si", 0.3333, 0.8333, 0.487], ["Si", 0.1667, 1.0, 0.487], ["Si", 0.3333, 0.3333, 0.487], ["Si", 0.5, 0.6667, 0.487], ["Si", 0.5, 0.1667, 0.487], ["Si", 0.6667, 0.5, 0.487], ["Si", 0.8333, 0.8333, 0.487], ["Si", 0.6667, 1.0, 0.487], ["Si", 0.8333, 0.3333, 0.487], ["Si", 0.0, 0.6667, 0.487], ["Si", 0.0, 0.1667, 0.487], ["C", 0.1667, 0.6667, 0.4733], ["C", 0.3333, 0.0, 0.4733], ["C", 0.1667, 0.1667, 0.4733], ["C", 0.3333, 0.5, 0.4733], ["C", 0.5, 0.8333, 0.4733], ["C", 0.5, 0.3333, 0.4733], ["C", 0.6667, 0.6667, 0.4733], ["C", 0.8333, 0.0, 0.4733], ["C", 0.6667, 0.1667, 0.4733], ["C", 0.8333, 0.5, 0.4733], ["C", 0.0, 0.8333, 0.4733], ["C", 0.0, 0.3333, 0.4733], ["Si", 0.1667, 0.6667, 0.4322], ["Si", 0.3333, 0.0, 0.4322], ["Si", 0.1667, 0.1667, 0.4322], ["Si", 0.3333, 0.5, 0.4322], ["Si", 0.5, 0.8333, 0.4322], ["Si", 0.5, 0.3333, 0.4322], ["Si", 0.6667, 0.6667, 0.4322], ["Si", 0.8333, 0.0, 0.4322], ["Si", 0.6667, 0.1667, 0.4322], ["Si", 0.8333, 0.5, 0.4322], ["Si", 0.0, 0.8333, 0.4322], ["Si", 0.0, 0.3333, 0.4322], ["C", 1.0, 0.5, 0.4186], ["C", 0.1667, 0.8333, 0.4186], ["C", 0.0, 0.0, 0.4186], ["C", 0.1667, 0.3333, 0.4186], ["C", 0.3333, 0.6667, 0.4186], ["C", 0.3333, 0.1667, 0.4186], ["C", 0.5, 0.5, 0.4186], ["C", 0.6667, 0.8333, 0.4186], ["C", 0.5, 1.0, 0.4186], ["C", 0.6667, 0.3333, 0.4186], ["C", 0.8333, 0.6667, 0.4186], ["C", 0.8333, 0.1667, 0.4186], ["Si", 1.0, 0.5, 0.3774], ["Si", 0.1667, 0.8333, 0.3774], ["Si", 0.0, 0.0, 0.3774], ["Si", 0.1667, 0.3333, 0.3774], ["Si", 0.3333, 0.6667, 0.3774], ["Si", 0.3333, 0.1667, 0.3774], ["Si", 0.5, 0.5, 0.3774], ["Si", 0.6667, 0.8333, 0.3774], ["Si", 0.5, 1.0, 0.3774], ["Si", 0.6667, 0.3333, 0.3774], ["Si", 0.8333, 0.6667, 0.3774], ["Si", 0.8333, 0.1667, 0.3774], ["C", 0.1667, 0.6667, 0.3636], ["C", 0.3333, 0.0, 0.3636], ["C", 0.1667, 0.1667, 0.3636], ["C", 0.3333, 0.5, 0.3636], ["C", 0.5, 0.8333, 0.3636], ["C", 0.5, 0.3333, 0.3636], ["C", 0.6667, 0.6667, 0.3636], ["C", 0.8333, 0.0, 0.3636], ["C", 0.6667, 0.1667, 0.3636], ["C", 0.8333, 0.5, 0.3636], ["C", 0.0, 0.8333, 0.3636], ["C", 0.0, 0.3333, 0.3636], ["H", 0.1667, 0.6667, 0.3403], ["H", 0.3333, 0.0, 0.3403], ["H", 0.1667, 0.1667, 0.3403], ["H", 0.3333, 0.5, 0.3403], ["H", 0.5, 0.8333, 0.3403], ["H", 0.5, 0.3333, 0.3403], ["H", 0.6667, 0.6667, 0.3403], ["H", 0.8333, 0.0, 0.3403], ["H", 0.6667, 0.1667, 0.3403], ["H", 0.8333, 0.5, 0.3403], ["H", 0.0, 0.8333, 0.3403], ["H", 0.0, 0.3333, 0.3403], ["Si", 0.0017, 0.4997, 0.0003], ["Si", 0.1628, 0.8295, 0.9998], ["Si", 0.9988, 0.9971, 0.0007], ["Si", 0.1626, 0.3294, 0.0011], ["Si", 0.3314, 0.6686, 0.0008], ["Si", 0.3326, 0.1703, 0.9991], ["Si", 0.5031, 0.5013, 0.9993], ["Si", 0.6632, 0.8327, 0.0008], ["Si", 0.4979, 0.0022, 0.0004], ["Si", 0.6667, 0.3318, 0.9982], ["Si", 0.8317, 0.6676, 0.0008], ["Si", 0.8305, 0.1655, 0.0006], ["C", 0.1661, 0.6665, 0.0143], ["C", 0.3299, 0.9999, 0.0126], ["C", 0.1647, 0.1648, 0.0142], ["C", 0.3324, 0.4994, 0.0122], ["C", 0.4988, 0.8344, 0.0141], ["C", 0.5012, 0.3346, 0.013], ["C", 0.6656, 0.6679, 0.0141], ["C", 0.8313, 0.9982, 0.0135], ["C", 0.6653, 0.1661, 0.0136], ["C", 0.8334, 0.5002, 0.0127], ["C", 0.9995, 0.8326, 0.0139], ["C", 0.9978, 0.3322, 0.0142], ["Si", 0.1665, 0.6667, 0.0551], ["Si", 0.3324, 0.0, 0.0543], ["Si", 0.1664, 0.1661, 0.0549], ["Si", 0.3332, 0.4997, 0.0544], ["Si", 0.4999, 0.8336, 0.0551], ["Si", 0.5005, 0.3336, 0.0542], ["Si", 0.6664, 0.6667, 0.055], ["Si", 0.8327, 0.9994, 0.0549], ["Si", 0.6664, 0.1667, 0.0547], ["Si", 0.8331, 0.4997, 0.0543], ["Si", 0.0002, 0.8334, 0.055], ["Si", 0.9993, 0.3331, 0.055], ["C", 0.1667, 0.5, 0.0684], ["C", 0.3333, 0.8333, 0.0684], ["C", 0.1667, 1.0, 0.0684], ["C", 0.3333, 0.3333, 0.0684], ["C", 0.5, 0.6667, 0.0684], ["C", 0.5, 0.1667, 0.0684], ["C", 0.6667, 0.5, 0.0684], ["C", 0.8333, 0.8333, 0.0684], ["C", 0.6667, 1.0, 0.0684], ["C", 0.8333, 0.3333, 0.0684], ["C", 0.0, 0.6667, 0.0684], ["C", 0.0, 0.1667, 0.0684], ["Si", 0.1667, 0.5, 0.1096], ["Si", 0.3333, 0.8333, 0.1096], ["Si", 0.1667, 1.0, 0.1096], ["Si", 0.3333, 0.3333, 0.1096], ["Si", 0.5, 0.6667, 0.1096], ["Si", 0.5, 0.1667, 0.1096], ["Si", 0.6667, 0.5, 0.1096], ["Si", 0.8333, 0.8333, 0.1096], ["Si", 0.6667, 1.0, 0.1096], ["Si", 0.8333, 0.3333, 0.1096], ["Si", 0.0, 0.6667, 0.1096], ["Si", 0.0, 0.1667, 0.1096], ["C", 0.1667, 0.6667, 0.1234], ["C", 0.3333, 0.0, 0.1234], ["C", 0.1667, 0.1667, 0.1234], ["C", 0.3333, 0.5, 0.1234], ["C", 0.5, 0.8333, 0.1234], ["C", 0.5, 0.3333, 0.1234], ["C", 0.6667, 0.6667, 0.1234], ["C", 0.8333, 0.0, 0.1234], ["C", 0.6667, 0.1667, 0.1234], ["C", 0.8333, 0.5, 0.1234], ["C", 0.0, 0.8333, 0.1234], ["C", 0.0, 0.3333, 0.1234], ["Si", 0.1667, 0.6667, 0.1645], ["Si", 0.3333, 0.0, 0.1645], ["Si", 0.1667, 0.1667, 0.1645], ["Si", 0.3333, 0.5, 0.1645], ["Si", 0.5, 0.8333, 0.1645], ["Si", 0.5, 0.3333, 0.1645], ["Si", 0.6667, 0.6667, 0.1645], ["Si", 0.8333, 0.0, 0.1645], ["Si", 0.6667, 0.1667, 0.1645], ["Si", 0.8333, 0.5, 0.1645], ["Si", 0.0, 0.8333, 0.1645], ["Si", 0.0, 0.3333, 0.1645], ["C", 1.0, 0.5, 0.178], ["C", 0.1667, 0.8333, 0.178], ["C", 0.0, 0.0, 0.178], ["C", 0.1667, 0.3333, 0.178], ["C", 0.3333, 0.6667, 0.178], ["C", 0.3333, 0.1667, 0.178], ["C", 0.5, 0.5, 0.178], ["C", 0.6667, 0.8333, 0.178], ["C", 0.5, 1.0, 0.178], ["C", 0.6667, 0.3333, 0.178], ["C", 0.8333, 0.6667, 0.178], ["C", 0.8333, 0.1667, 0.178], ["Si", 1.0, 0.5, 0.2193], ["Si", 0.1667, 0.8333, 0.2193], ["Si", 0.0, 0.0, 0.2193], ["Si", 0.1667, 0.3333, 0.2193], ["Si", 0.3333, 0.6667, 0.2193], ["Si", 0.3333, 0.1667, 0.2193], ["Si", 0.5, 0.5, 0.2193], ["Si", 0.6667, 0.8333, 0.2193], ["Si", 0.5, 1.0, 0.2193], ["Si", 0.6667, 0.3333, 0.2193], ["Si", 0.8333, 0.6667, 0.2193], ["Si", 0.8333, 0.1667, 0.2193], ["C", 0.1667, 0.6667, 0.233], ["C", 0.3333, 0.0, 0.233], ["C", 0.1667, 0.1667, 0.233], ["C", 0.3333, 0.5, 0.233], ["C", 0.5, 0.8333, 0.233], ["C", 0.5, 0.3333, 0.233], ["C", 0.6667, 0.6667, 0.233], ["C", 0.8333, 0.0, 0.233], ["C", 0.6667, 0.1667, 0.233], ["C", 0.8333, 0.5, 0.233], ["C", 0.0, 0.8333, 0.233], ["C", 0.0, 0.3333, 0.233], ["H", 0.1667, 0.6667, 0.2563], ["H", 0.3333, 0.0, 0.2563], ["H", 0.1667, 0.1667, 0.2563], ["H", 0.3333, 0.5, 0.2563], ["H", 0.5, 0.8333, 0.2563], ["H", 0.5, 0.3333, 0.2563], ["H", 0.6667, 0.6667, 0.2563], ["H", 0.8333, 0.0, 0.2563], ["H", 0.6667, 0.1667, 0.2563], ["H", 0.8333, 0.5, 0.2563], ["H", 0.0, 0.8333, 0.2563], ["H", 0.0, 0.3333, 0.2563], ["O", 0.3234, 0.9268, 0.7941], ["O", 0.2678, 0.6243, 0.785], ["Al", 0.2689, 0.781, 0.7712], ["La", 0.8442, 0.8565, 0.7459], ["Al", 0.4982, 0.3215, 0.648], ["O", 0.5149, 0.4961, 0.8391], ["O", 0.6962, 0.364, 0.8353], ["La", 0.0708, 0.862, 0.8727], ["La", 0.8063, 0.869, 0.8233], ["O", 0.3393, 0.4257, 0.6848], ["O", 0.0064, 0.4953, 0.6329], ["O", 0.3336, 0.1838, 0.9641], ["Al", 0.6713, 0.6801, 0.9444], ["Al", 0.1333, 0.6535, 0.9411], ["O", 0.7079, 0.1853, 0.6916], ["La", 0.3696, 0.7029, 0.8739], ["O", 0.9617, 0.0538, 0.8625], ["La", 0.3093, 0.4359, 0.9256], ["O", 0.8398, 0.648, 0.7136], ["Al", 0.9908, 0.8121, 0.9384], ["O", 0.5219, 0.5234, 0.9639], ["O", 0.4003, 0.8553, 0.7438], ["O", 0.8267, 0.7904, 0.9192], ["O", 0.0012, 0.0348, 0.6326], ["O", 0.5418, 0.066, 0.8326], ["La", 0.2773, 0.2814, 0.846], ["O", 0.8039, 0.9089, 0.6959], ["O", 0.1424, 0.9533, 0.9167], ["O", 0.8408, 0.7234, 0.8551], ["O", 0.4559, 0.7441, 0.6916], ["O", 0.2205, 0.602, 0.9148], ["Al", 0.7168, 0.2112, 0.8421], ["O", 0.1866, 0.4482, 0.734], ["O", 0.1574, 0.3769, 0.871], ["O", 0.076, 0.8859, 0.7252], ["O", 0.3769, 0.3081, 0.8959], ["Al", 0.4885, 0.841, 0.9486], ["O", 0.5059, 0.8841, 0.912], ["O", 0.1712, 0.187, 0.7282], ["Al", 0.3618, 0.8269, 0.7067], ["O", 0.6535, 0.2112, 0.7442], ["O", 0.9429, 0.4777, 0.7151], ["O", 0.9581, 0.3723, 0.7731], ["O", 0.3555, 0.1645, 0.6317], ["O", 0.4289, 0.3035, 0.7976], ["O", 0.2061, 0.0299, 0.676], ["Al", 0.1217, 0.5143, 0.761], ["O", 0.1649, 0.3355, 0.63], ["La", 0.8249, 0.4106, 0.6678], ["La", 0.7718, 0.452, 0.7539], ["O", 0.8369, 0.656, 0.6355], ["O", 0.8275, 0.6872, 0.9652], ["La", 0.4596, 0.5631, 0.781], ["O", 0.3335, 0.6892, 0.9646], ["O", 0.0095, 0.2774, 0.6776], ["O", 0.6803, 0.8277, 0.6329], ["O", 0.6899, 0.5529, 0.7879], ["O", 0.8433, 0.1631, 0.9648], ["O", 0.3815, 0.1249, 0.7304], ["O", 0.1453, 0.3079, 0.9653], ["Al", 0.9876, 0.2224, 0.8766], ["O", 0.9782, 0.1896, 0.915], ["O", 0.0912, 0.6682, 0.7559], ["La", 0.6394, 0.9664, 0.6652], ["O", 0.6507, 0.3264, 0.6305], ["O", 0.1239, 0.2466, 0.8005], ["La", 0.9166, 0.2354, 0.7226], ["Al", 0.2929, 0.3745, 0.7212], ["La", 0.6036, 0.0202, 0.7797], ["Al", 0.9925, 0.1517, 0.9505], ["La", 0.221, 0.0991, 0.7794], ["O", 0.5479, 0.6329, 0.913], ["O", 0.1388, 0.8034, 0.9639], ["Al", 0.5399, 0.1691, 0.7091], ["O", 0.9912, 0.6548, 0.9196], ["O", 0.9935, 0.9962, 0.9644], ["Al", 0.2164, 0.0593, 0.713], ["O", 0.8365, 0.1669, 0.6311], ["O", 0.4949, 0.9932, 0.9646], ["La", 0.5697, 0.6029, 0.6865], ["O", 0.9798, 0.9159, 0.7865], ["O", 0.3458, 0.67, 0.632], ["O", 0.6453, 0.3242, 0.9035], ["O", 0.8556, 0.084, 0.7635], ["La", 0.7398, 0.929, 0.8961], ["O", 0.2445, 0.0519, 0.8376], ["O", 0.5042, 0.4785, 0.6338], ["La", 0.6576, 0.5261, 0.8806], ["Al", 0.0324, 0.6898, 0.7199], ["La", 0.4192, 0.1415, 0.9238], ["Al", 0.5948, 0.4205, 0.8153], ["La", 0.9626, 0.8528, 0.6675], ["O", 0.6725, 0.3222, 0.9633], ["Al", 0.3248, 0.9963, 0.6529], ["O", 0.6118, 0.8225, 0.857], ["O", 0.431, 0.9936, 0.6865], ["O", 0.8068, 0.161, 0.8152], ["La", 0.2064, 0.5348, 0.6681], ["O", 0.1761, 0.8541, 0.6332], ["O", 0.557, 0.3237, 0.6841], ["Al", 0.3537, 0.9737, 0.8317], ["O", 0.4782, 0.9987, 0.6317], ["O", 0.1783, 0.7257, 0.6962], ["O", 0.8187, 0.2192, 0.8739], ["O", 0.0202, 0.5036, 0.9647], ["Al", 0.9536, 0.2208, 0.7913], ["O", 0.6341, 0.8075, 0.7814], ["O", 0.4737, 0.4908, 0.7352], ["Al", 0.0066, 0.1974, 0.6452], ["O", 0.6411, 0.8211, 0.9634], ["O", 0.2709, 0.8271, 0.8559], ["La", 0.8383, 0.3543, 0.9266]]}, "definitions": "The barrier for holes is the channel's valence edge less the insulator's, and that for electrons is the insulator's conduction edge less the channel's. By our own rule, the glass's valence edge passes over one filled level for every 20 anions, which in oxides usually puts it 0.2 to 0.7 eV under the highest, and with nitrogen can put it further. Its conduction edge passes over up to as many empty levels that are spread over fewer than ten atoms.", "notes_on_the_results": {"known_limit": "Against 12 measured cases on GaN and SiC, ten of this method's conduction edges were within about 0.8 eV, as often high as low. MgO's was about 3 eV too low, and that of an oxide of Al and Ti 1.5 eV too high. So a change in the barrier for electrons between insulators was no better than predicting none. "}, "run_times": ["r²SCAN and HSE06 on the channel's crystal (8 atoms): 8 s on 16 vCPUs (Intel Xeon).", "melt, quench and vibrations of the glass with PET-MAD, 6 runs (105 atoms): 854 to 948 s each on 4 vCPUs (Intel Xeon).", "r²SCAN relaxation of the glass in the DFT code, 6 runs (105 atoms): 147 to 746 s each on 16 vCPUs (AMD EPYC, Intel Xeon).", "levels of the glass in the DFT code, once with HSE06 and twice with dielectric-dependent PBE0, 6 runs (105 atoms): 318 to 396 s each on 16 vCPUs (AMD EPYC, Intel Xeon).", "melt and quench of the insulator on the channel with PET-MAD, 10 runs (280 atoms): 1,073 to 2,052 s each on 16 vCPUs (AMD EPYC, Intel Xeon).", "r²SCAN relaxation of the stack in the DFT code, 10 runs (376 atoms): 181 to 873 s each on 16 vCPUs (AMD EPYC, Intel Xeon)."]}